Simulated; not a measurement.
{"formula": "LiGaTe2", "space_group": "I-42d", "property": "relaxed structure and ground state", "method": {"name": "LDA", "program": "dft", "in_general": "The crystal is relaxed with density functional theory in a plane-wave PAW code, using LDA, the local density approximation, with spin. DFT starts from a learned potential's guess (PET-MAD or PET-OMat) where that lies near the starting structure, and from the starting structure too where the guess goes far. A few collinear magnetic orders are tried wherever a moment survives, and the relaxation keeps the starting symmetry unless such an order lowers it. All this is at 0 K, for perfectly ordered crystals, without zero-point energy, spin–orbit coupling, a Hubbard U or long-range dispersion forces.", "caveats": ["Spin–orbit coupling, which is left out, may narrow this gap. In our tests on 257 tellurides, pooled over methods from PBE and r²SCAN to hybrids and G₀W₀, it took 0.2 eV off the gap in the median, and up to 0.6.", "Its PAW files were made for PBE, and in tests two programs' LDA formation energies typically differed by 0.01 eV per atom, and by 0.02 in oxides."]}, "structure": {"cell": {"a": 6.218, "c": 11.646}, "sites": [["Li", "4a", 0, 0, 0], ["Ga", "4b", 0, 0, 0.5], ["Te", "8d", 0.2611, 0.25, 0.125]], "relaxed_in": "LDA", "starting_structure": "a calculated one from the Materials Project", "before_relaxation": {"space_group": "I-42d", "cell": {"a": 6.357, "c": 11.859}, "sites": [["Li", "4a", 0, 0, 0], ["Ga", "4b", 0, 0, 0.5], ["Te", "8d", 0.2661, 0.25, 0.125]]}}, "values": {"volume_Å3_per_atom": 28.15, "density_g_per_cm3": 4.89, "formation_energy_eV_per_atom": -0.587, "band_gap_eV": 1.61, "least_direct_gap_eV": 1.79, "magnetic_order": "none"}, "notes_on_the_results": {"notes": ["Relaxed LiGaTe₂: space group I-42d, 8 atoms in the primitive cell, 28.15 Å³ per atom, 4.89 g/cm³", "Neighbours: Li has 4 Te at 2.68 Å [LiTe₄ tetrahedron, angles 107 to 114°]. Ga has 4 Te at 2.60 Å [GaTe₄ tetrahedron]. Te has 2 Ga at 2.60 Å and 2 Li at 2.68 Å.", "Formation energy: −0.587 eV per atom, from bcc Li (space group Im-3m), α-Ga (space group Cmce) and trigonal Te (space group P3_121).", "Magnetism: no moments survive from a start with parallel spins.", "Band gap (LDA): 1.61 eV, indirect, from Γ to the zone-boundary point k = (0, 0, 1). The least direct gap is 1.79 eV, at Γ. Spin–orbit coupling, which is left out, may narrow this gap. In our tests on 257 tellurides, pooled over methods from PBE and r²SCAN to hybrids and G₀W₀, it took 0.2 eV off the gap in the median, and up to 0.6. Here k is in the reciprocal axes of the conventional cell."]}, "run_times": {"this_calculation": ["LDA single point, 2 runs (8 atoms): 5 s (36 k-points, spin-polarised) and 7 s (200 k-points) on 4 vCPUs (AMD EPYC).", "LDA relaxation (8 atoms, 36 k-points, 5 steps): 7 s on 4 vCPUs (AMD EPYC).", "LDA single point with band energies, 2 runs (8 atoms, 75 k-points): 7 s (bands at 24 k-points) and 9 s (bands at 49 k-points) on 4 vCPUs (AMD EPYC).", "Together these used 2.3 vCPU-minutes."]}}